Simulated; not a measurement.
{"formula": "TlPF6", "space_group": "R-3", "property": "spin–orbit splittings at the band edges", "method": {"name": "r²SCAN with spin–orbit coupling", "program": "dft", "known_error": "In our tests on 11 semiconductors with no atom heavier than tellurium, r²SCAN's split-off energies were typically 5% under the measured ones (in Carrier and Wei, arXiv:cond-mat/0403409), while its gaps are usually too narrow, and its spin splittings have had only one test against measurement (Sakano et al., arXiv:1205.3005)."}, "notes": ["The bands, and so the gap, were made self-consistent with spin–orbit coupling, with no atom moved.", "The crystal has an inversion, which with time reversal keeps every level twofold, so no band's spins are split.", "Coordinates of k are in the reciprocal axes of the conventional cell.", "The remaining notes are on the crystal's structure and ground state.", "Without spin–orbit coupling, the gap in r²SCAN of a halide of Tl or Pb is typically about 10% too narrow.", "With spin–orbit coupling a gap in r²SCAN is usually too narrow, so it needn't be nearer the real one than the gap without."], "structure": {"cell": {"a": 7.329, "c": 7.423}, "sites": [["Tl", "3a", 0, 0, 0], ["P", "3b", 0, 0, 0.5], ["F", "18f", 0.0564, 0.2014, 0.6265]], "relaxed_in": "r²SCAN", "starting_structure": "a calculated one from the Alexandria database"}, "values": {"r²SCAN_gap_without_the_coupling_eV": 6.64, "r²SCAN_gap_with_the_coupling_eV": 6.27, "valence_top_at": "near k = (0.26, 0.45, 0.51)", "conduction_bottom_at": "zone-boundary point k = (0.5, 0, 0.5)", "valence_spin_splitting_meV": 0, "valence_spin_splitting_coefficient_α_eV_Å": 0, "conduction_spin_splitting_meV": 0, "conduction_spin_splitting_coefficient_α_eV_Å": 0}, "ground_state": {"method": "r²SCAN", "program": "dft", "energy_above_hull_meV_per_atom": 0, "magnetic_order": "none"}, "notes_on_the_results": {"notes": ["Without the coupling, neither edge is a threefold level that lies clear of the other bands, so no split-off energy is given."]}, "run_times": {"this_property": ["r²SCAN+SOC single point with band energies (8 atoms, 81 k-points, with a search for the band edges over many further k-points): 12 s on 16 vCPUs (Intel Xeon)."]}}